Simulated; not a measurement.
{"formula": "Li(O2)4", "space_group": "R-3m", "property": "magnetic ground state among collinear orders", "method": {"name": "r²SCAN+rVV10", "program": "dft", "known_error": "On oxides and halides that come out as metals without a U in our tests, it told rightly whether a magnet has a net moment or is an antiferromagnet in 25 of 44, and gave moments to 32 of 38 that have no magnetic order. Its competing phases and elements may have used any of our builds. Put on one zero, their energies agreed within 0.13 meV per atom in nine of ten, but about one magnetic run in fifty ended in another state."}, "notes": ["The moments are spins alone, and a site's is that within a sphere whose radius is about 0.4 of its atom's shortest bond.", "A label such as O2 counts that element's sites, in the structure's order.", "r²SCAN+rVV10 can give a metal moments that are too large, or that the real one lacks, and can choose the wrong order."], "caution": "Some of these results are doubtful; see the notes after them.", "structure": {"cell": {"a": 5.662, "c": 11.282}, "sites": [["Li", "3a", 0, 0, 0], ["O", "6c", 0, 0, 0.4467], ["O", "18h", 0.1653, 0.8347, 0.7784]], "relaxed_in": "r²SCAN+rVV10", "starting_structure": "a calculated one from the Alexandria database"}, "values": {"magnetic_order": "ferrimagnetic", "kind_of_order_is_decided_in_this_method": false, "net_moment_μB_per_formula_unit": 3.0, "magnetisation_T": 0.33, "site_moments_μB": {"O2": 0.49, "O1": -0.52}, "spin_polarisation_at_fermi_level_percent": -100, "whole_band_gap_of_the_insulating_spin_eV": 2.03, "list_of_orders": [{"order": "the ground state's order (spins opposed in none of the O2–O2 pairs at 2.81 Å, all of the O1–O2 pairs at 2.83 Å and none of the O2–O2 pairs at 3.01 Å)", "energy_meV_per_magnetic_atom": -58}, {"order": "spins opposed in none of the O2–O2 pairs at 2.81 Å, all of the O1–O2 pairs at 2.83 Å and all of the O2–O2 pairs at 3.01 Å", "energy_meV_per_magnetic_atom": -57}, {"order": "spins opposed in 2/3 of the O2–O2 pairs at 2.81 Å, 2/3 of the O1–O2 pairs at 2.83 Å and 1/3 of the O2–O2 pairs at 3.01 Å", "energy_meV_per_magnetic_atom": -34}, {"order": "parallel spins", "energy_meV_per_magnetic_atom": 0}]}, "ground_state": {"method": "r²SCAN+rVV10", "program": "dft", "energy_above_hull_meV_per_atom": 43}, "notes_on_the_results": {"notes": ["By their coarse meshes of k-points, the list's energies can be several meV off.", "The polarisation is averaged over about 0.1 eV, and is negative since it favours the minority spin.", "The crystal's relaxation moved far from the starting structure.", "The crystal's relaxation began in space group C2/m with 9 atoms in the primitive cell, and ended within 0.03 Å of the higher symmetry of space group R-3m.", "The crystal's strongest bonds, judged by their lengths, formed chains before its relaxation, and now form a three-dimensional network.", "Learned potentials relaxed some other structures of this formula and put them higher, and DFT didn't calculate them, so one may still be lower.", "The magnetic order is undecided, since the lowest states are too close to rank with confidence. One of them has opposed spins and no net moment, and the values are for another. Spins are parallel out to 2.81 Å, and opposed in all of the O1–O2 pairs at 2.83 Å and in none of the O2–O2 pairs at 2.85 Å.", "This is the lowest state found from 38 collinear starts. The list's distances and energies, per O, are from rougher runs with fewer k-points, on one structure close to the final one. With the two compared states relaxed and with the full k-points, this state lies 51 meV per O below parallel spins. The list leaves out further states, from −22 up.", "A start with parallel spins that is relaxed from this order's structure ends 44 meV per O above it. So the larger difference holds a change of structure, and isn't only a coupling of the spins.", "It is a half-metal, with its gap in the majority spin. The crystal's O₂ or O₃ groups have unpaired electrons, which r²SCAN+rVV10 spreads into a band. The superoxides of K, Rb and Cs are really insulators (Kováčik et al., 2012, arXiv:1206.1423), and this crystal may well be one too."]}}